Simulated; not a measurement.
{"series": "Core levels after adsorption of SOCl2 on bare silicides and aluminides", "what_changes": "the compound", "about": "These values are gathered from the members' own records, and the series may have further members that aren't given here. A pair of members is compared in the methods that have both. The methods disagree on it if two put it in opposite orders, each by more than any stated margin, and it's otherwise too close to tell if one is within that margin. Signs are counted likewise. A percentage is null where the mean size is within the margin. Agreement between methods doesn't show that they're right.", "quantities": [{"quantity": "S 2p3/2 binding energy from the Fermi level, in eV", "methods_and_checks": ["Plane-wave PAW DFT in VASP 6.6.1, as the difference of total energies with and without a core hole, corrected on a surface for the hole's periodic images. Each functional takes the same structure, which r²SCAN+rVV10 in our DFT code relaxed, mostly from a learned potential's proposal. Each element's binding energies are tied to one measured line, so the functionals' agreement on their size shows little, and it's their changes between members that test them. The runs have a frozen core, and on our test molecules r²SCAN's 2p shifts of Al, Si, P and S were on average 6 to 7% larger than all-electron PySCF's, by up to 0.6 eV, and some metals' were off by as large a share or more. A small shift whose initial- and final-state parts nearly cancel can be off by a larger one. A member with unlike atoms of an element gives the sort that its note names. Unless the quantity names an element, that atom can be of another element from one member to the next, as the one that binds comes first. Outside metals each face has its own zero, its vacuum level, so a change of binding energy between faces includes that of their potentials, and spectra wouldn't show it as it stands. Members can differ in their site and coverage, and their own records have the known errors."], "members": [{"member": "bare CoSi₂(111), ending in a Si–Co–Si trilayer", "note": "2p3/2 of S in SOCl2, bonded to O and 2 Cl, and to Co of the surface; its sort is unchecked against measurements", "r²SCAN": 165.55, "RPBE": 165.41, "PBEsol": 165.42}, {"member": "bare NiSi(010), in the setting Pnma, whose b is the shortest axis", "note": "2p3/2 of S in SOCl2, bonded to O and 2 Cl, and to Si of the surface; its sort is unchecked against measurements", "r²SCAN": 164.03, "RPBE": 163.97, "PBEsol": 164.05}], "agreement": {"margin": 0.1, "all methods": {"on_each_member's_sign": {"agree": 2, "disagree": 0}, "on_each_pair's_order": {"agree": 1, "disagree": 0}}, "RPBE against r²SCAN": {"on_each_member's_sign": {"agree": 2, "disagree": 0}, "on_each_pair's_order": {"agree": 1, "disagree": 0}, "mean_difference": -0.1, "mean_absolute_difference_as_percent_of_the_mean_size": 0.1, "mean_absolute_difference_in_changes_between_members_as_percent_of_their_mean_size": 5.3}, "PBEsol against r²SCAN": {"on_each_member's_sign": {"agree": 2, "disagree": 0}, "on_each_pair's_order": {"agree": 1, "disagree": 0}, "mean_difference": -0.055, "mean_absolute_difference_as_percent_of_the_mean_size": 0.0, "mean_absolute_difference_in_changes_between_members_as_percent_of_their_mean_size": 9.9}}}, {"quantity": "shift from free SOCl2's S bonded to O and 2 Cl, in eV", "methods_and_checks": ["Plane-wave PAW DFT in VASP 6.6.1, as the difference of total energies with and without a core hole, corrected on a surface for the hole's periodic images. Each functional takes the same structure, which r²SCAN+rVV10 in our DFT code relaxed, mostly from a learned potential's proposal. Each element's binding energies are tied to one measured line, so the functionals' agreement on their size shows little, and it's their changes between members that test them. The runs have a frozen core, and on our test molecules r²SCAN's 2p shifts of Al, Si, P and S were on average 6 to 7% larger than all-electron PySCF's, by up to 0.6 eV, and some metals' were off by as large a share or more. A small shift whose initial- and final-state parts nearly cancel can be off by a larger one. A member with unlike atoms of an element gives the sort that its note names. Unless the quantity names an element, that atom can be of another element from one member to the next, as the one that binds comes first. Outside metals each face has its own zero, its vacuum level, so a change of binding energy between faces includes that of their potentials, and spectra wouldn't show it as it stands. Members can differ in their site and coverage, and their own records have the known errors."], "members": [{"member": "bare CoSi₂(111), ending in a Si–Co–Si trilayer", "note": "2p3/2 of S in SOCl2, bonded to O and 2 Cl, and to Co of the surface; counted from free SOCl2's S bonded to O and 2 Cl; its sort is unchecked against measurements", "r²SCAN": -3.55, "RPBE": -3.62, "PBEsol": -3.54}, {"member": "bare NiSi(010), in the setting Pnma, whose b is the shortest axis", "note": "2p3/2 of S in SOCl2, bonded to O and 2 Cl, and to Si of the surface; counted from free SOCl2's S bonded to O and 2 Cl; its sort is unchecked against measurements", "r²SCAN": -5.64, "RPBE": -5.58, "PBEsol": -5.38}], "agreement": {"margin": 0.1, "all methods": {"on_each_member's_sign": {"agree": 2, "disagree": 0}, "on_each_pair's_order": {"agree": 1, "disagree": 0}}, "RPBE against r²SCAN": {"on_each_member's_sign": {"agree": 2, "disagree": 0}, "on_each_pair's_order": {"agree": 1, "disagree": 0}, "mean_difference": -0.005, "mean_absolute_difference_as_percent_of_the_mean_size": 1.4, "mean_absolute_difference_in_changes_between_members_as_percent_of_their_mean_size": 6.2}, "PBEsol against r²SCAN": {"on_each_member's_sign": {"agree": 2, "disagree": 0}, "on_each_pair's_order": {"agree": 1, "disagree": 0}, "mean_difference": 0.135, "mean_absolute_difference_as_percent_of_the_mean_size": 2.9, "mean_absolute_difference_in_changes_between_members_as_percent_of_their_mean_size": 12.0}}}, {"quantity": "Cl 2p3/2 binding energy from the Fermi level, in eV", "methods_and_checks": ["Plane-wave PAW DFT in VASP 6.6.1, as the difference of total energies with and without a core hole, corrected on a surface for the hole's periodic images. Each functional takes the same structure, which r²SCAN+rVV10 in our DFT code relaxed, mostly from a learned potential's proposal. Each element's binding energies are tied to one measured line, so the functionals' agreement on their size shows little, and it's their changes between members that test them. The runs have a frozen core, and on our test molecules r²SCAN's 2p shifts of Al, Si, P and S were on average 6 to 7% larger than all-electron PySCF's, by up to 0.6 eV, and some metals' were off by as large a share or more. A small shift whose initial- and final-state parts nearly cancel can be off by a larger one. A member with unlike atoms of an element gives the sort that its note names. Unless the quantity names an element, that atom can be of another element from one member to the next, as the one that binds comes first. Outside metals each face has its own zero, its vacuum level, so a change of binding energy between faces includes that of their potentials, and spectra wouldn't show it as it stands. Members can differ in their site and coverage, and their own records have the known errors."], "members": [{"member": "bare CoSi₂(111), ending in a Si–Co–Si trilayer", "note": "2p3/2 of Cl in SOCl2, bonded to S; its sort is unchecked against measurements", "r²SCAN": 197.83, "RPBE": 197.85, "PBEsol": 197.92}, {"member": "bare NiSi(010), in the setting Pnma, whose b is the shortest axis", "note": "2p3/2 of Cl in SOCl2, bonded to S, and to Ni of the surface; its sort is unchecked against measurements", "r²SCAN": 198.09, "RPBE": 198.14, "PBEsol": 198.19}], "agreement": {"margin": 0.1, "all methods": {"on_each_member's_sign": {"agree": 2, "disagree": 0}, "on_each_pair's_order": {"agree": 1, "disagree": 0}}, "RPBE against r²SCAN": {"on_each_member's_sign": {"agree": 2, "disagree": 0}, "on_each_pair's_order": {"agree": 1, "disagree": 0}, "mean_difference": 0.035, "mean_absolute_difference_as_percent_of_the_mean_size": 0.0, "mean_absolute_difference_in_changes_between_members_as_percent_of_their_mean_size": 11.5}, "PBEsol against r²SCAN": {"on_each_member's_sign": {"agree": 2, "disagree": 0}, "on_each_pair's_order": {"agree": 1, "disagree": 0}, "mean_difference": 0.095, "mean_absolute_difference_as_percent_of_the_mean_size": 0.0, "mean_absolute_difference_in_changes_between_members_as_percent_of_their_mean_size": 3.8}}}, {"quantity": "shift from free SOCl2's Cl bonded to S, in eV", "methods_and_checks": ["Plane-wave PAW DFT in VASP 6.6.1, as the difference of total energies with and without a core hole, corrected on a surface for the hole's periodic images. Each functional takes the same structure, which r²SCAN+rVV10 in our DFT code relaxed, mostly from a learned potential's proposal. Each element's binding energies are tied to one measured line, so the functionals' agreement on their size shows little, and it's their changes between members that test them. The runs have a frozen core, and on our test molecules r²SCAN's 2p shifts of Al, Si, P and S were on average 6 to 7% larger than all-electron PySCF's, by up to 0.6 eV, and some metals' were off by as large a share or more. A small shift whose initial- and final-state parts nearly cancel can be off by a larger one. A member with unlike atoms of an element gives the sort that its note names. Unless the quantity names an element, that atom can be of another element from one member to the next, as the one that binds comes first. Outside metals each face has its own zero, its vacuum level, so a change of binding energy between faces includes that of their potentials, and spectra wouldn't show it as it stands. Members can differ in their site and coverage, and their own records have the known errors."], "members": [{"member": "bare CoSi₂(111), ending in a Si–Co–Si trilayer", "note": "2p3/2 of Cl in SOCl2, bonded to S; counted from free SOCl2's Cl bonded to S; its sort is unchecked against measurements", "r²SCAN": -3.31, "RPBE": -3.41, "PBEsol": -3.3}, {"member": "bare NiSi(010), in the setting Pnma, whose b is the shortest axis", "note": "2p3/2 of Cl in SOCl2, bonded to S, and to Ni of the surface; counted from free SOCl2's Cl bonded to S; its sort is unchecked against measurements", "r²SCAN": -3.62, "RPBE": -3.65, "PBEsol": -3.5}], "agreement": {"margin": 0.1, "all methods": {"on_each_member's_sign": {"agree": 2, "disagree": 0}, "on_each_pair's_order": {"agree": 1, "disagree": 0}}, "RPBE against r²SCAN": {"on_each_member's_sign": {"agree": 2, "disagree": 0}, "on_each_pair's_order": {"agree": 1, "disagree": 0}, "mean_difference": -0.065, "mean_absolute_difference_as_percent_of_the_mean_size": 1.9, "mean_absolute_difference_in_changes_between_members_as_percent_of_their_mean_size": 22.6}, "PBEsol against r²SCAN": {"on_each_member's_sign": {"agree": 2, "disagree": 0}, "on_each_pair's_order": {"agree": 1, "disagree": 0}, "mean_difference": 0.065, "mean_absolute_difference_as_percent_of_the_mean_size": 1.9, "mean_absolute_difference_in_changes_between_members_as_percent_of_their_mean_size": 35.5}}}, {"quantity": "O 1s binding energy from the Fermi level, in eV", "methods_and_checks": ["Plane-wave PAW DFT in VASP 6.6.1, as the difference of total energies with and without a core hole, corrected on a surface for the hole's periodic images. Each functional takes the same structure, which r²SCAN+rVV10 in our DFT code relaxed, mostly from a learned potential's proposal. Each element's binding energies are tied to one measured line, so the functionals' agreement on their size shows little, and it's their changes between members that test them. The runs have a frozen core, and on our test molecules r²SCAN's 2p shifts of Al, Si, P and S were on average 6 to 7% larger than all-electron PySCF's, by up to 0.6 eV, and some metals' were off by as large a share or more. A small shift whose initial- and final-state parts nearly cancel can be off by a larger one. A member with unlike atoms of an element gives the sort that its note names. Unless the quantity names an element, that atom can be of another element from one member to the next, as the one that binds comes first. Outside metals each face has its own zero, its vacuum level, so a change of binding energy between faces includes that of their potentials, and spectra wouldn't show it as it stands. Members can differ in their site and coverage, and their own records have the known errors."], "members": [{"member": "bare CoSi₂(111), ending in a Si–Co–Si trilayer", "note": "1s of O in SOCl2, bonded to S; its sort is unchecked against measurements", "r²SCAN": 530.65, "RPBE": 530.63, "PBEsol": 530.77}, {"member": "bare NiSi(010), in the setting Pnma, whose b is the shortest axis", "note": "1s of O in SOCl2, bonded to S, and to Si of the surface; its sort is unchecked against measurements", "r²SCAN": 532.21, "RPBE": 532.08, "PBEsol": 532.23}], "agreement": {"margin": 0.1, "all methods": {"on_each_member's_sign": {"agree": 2, "disagree": 0}, "on_each_pair's_order": {"agree": 1, "disagree": 0}}, "RPBE against r²SCAN": {"on_each_member's_sign": {"agree": 2, "disagree": 0}, "on_each_pair's_order": {"agree": 1, "disagree": 0}, "mean_difference": -0.075, "mean_absolute_difference_as_percent_of_the_mean_size": 0.0, "mean_absolute_difference_in_changes_between_members_as_percent_of_their_mean_size": 7.1}, "PBEsol against r²SCAN": {"on_each_member's_sign": {"agree": 2, "disagree": 0}, "on_each_pair's_order": {"agree": 1, "disagree": 0}, "mean_difference": 0.07, "mean_absolute_difference_as_percent_of_the_mean_size": 0.0, "mean_absolute_difference_in_changes_between_members_as_percent_of_their_mean_size": 6.4}}}, {"quantity": "shift from free SOCl2's O bonded to S, in eV", "methods_and_checks": ["Plane-wave PAW DFT in VASP 6.6.1, as the difference of total energies with and without a core hole, corrected on a surface for the hole's periodic images. Each functional takes the same structure, which r²SCAN+rVV10 in our DFT code relaxed, mostly from a learned potential's proposal. Each element's binding energies are tied to one measured line, so the functionals' agreement on their size shows little, and it's their changes between members that test them. The runs have a frozen core, and on our test molecules r²SCAN's 2p shifts of Al, Si, P and S were on average 6 to 7% larger than all-electron PySCF's, by up to 0.6 eV, and some metals' were off by as large a share or more. A small shift whose initial- and final-state parts nearly cancel can be off by a larger one. A member with unlike atoms of an element gives the sort that its note names. Unless the quantity names an element, that atom can be of another element from one member to the next, as the one that binds comes first. Outside metals each face has its own zero, its vacuum level, so a change of binding energy between faces includes that of their potentials, and spectra wouldn't show it as it stands. Members can differ in their site and coverage, and their own records have the known errors."], "members": [{"member": "bare CoSi₂(111), ending in a Si–Co–Si trilayer", "note": "1s of O in SOCl2, bonded to S; counted from free SOCl2's O bonded to S; its sort is unchecked against measurements", "r²SCAN": -3.2, "RPBE": -3.33, "PBEsol": -3.23}, {"member": "bare NiSi(010), in the setting Pnma, whose b is the shortest axis", "note": "1s of O in SOCl2, bonded to S, and to Si of the surface; counted from free SOCl2's O bonded to S; its sort is unchecked against measurements", "r²SCAN": -2.21, "RPBE": -2.39, "PBEsol": -2.23}], "agreement": {"margin": 0.1, "all methods": {"on_each_member's_sign": {"agree": 2, "disagree": 0}, "on_each_pair's_order": {"agree": 1, "disagree": 0}}, "RPBE against r²SCAN": {"on_each_member's_sign": {"agree": 2, "disagree": 0}, "on_each_pair's_order": {"agree": 1, "disagree": 0}, "mean_difference": -0.155, "mean_absolute_difference_as_percent_of_the_mean_size": 5.7, "mean_absolute_difference_in_changes_between_members_as_percent_of_their_mean_size": 5.1}, "PBEsol against r²SCAN": {"on_each_member's_sign": {"agree": 2, "disagree": 0}, "on_each_pair's_order": {"agree": 1, "disagree": 0}, "mean_difference": -0.025, "mean_absolute_difference_as_percent_of_the_mean_size": 0.9, "mean_absolute_difference_in_changes_between_members_as_percent_of_their_mean_size": 1.0}}}, {"quantity": "shift from the substrate's own line, of a surface atom that the species has changed, in eV", "methods_and_checks": ["Plane-wave PAW DFT in VASP 6.6.1, as the difference of total energies with and without a core hole, corrected on a surface for the hole's periodic images. Each functional takes the same structure, which r²SCAN+rVV10 in our DFT code relaxed, mostly from a learned potential's proposal. Each element's binding energies are tied to one measured line, so the functionals' agreement on their size shows little, and it's their changes between members that test them. The runs have a frozen core, and on our test molecules r²SCAN's 2p shifts of Al, Si, P and S were on average 6 to 7% larger than all-electron PySCF's, by up to 0.6 eV, and some metals' were off by as large a share or more. A small shift whose initial- and final-state parts nearly cancel can be off by a larger one. A member with unlike atoms of an element gives the sort that its note names. Unless the quantity names an element, that atom can be of another element from one member to the next, as the one that binds comes first. Outside metals each face has its own zero, its vacuum level, so a change of binding energy between faces includes that of their potentials, and spectra wouldn't show it as it stands. Members can differ in their site and coverage, and their own records have the known errors."], "members": [{"member": "bare CoSi₂(111), ending in a Si–Co–Si trilayer", "note": "2p3/2 of surface Co bonded to 7 Si, and to S of the species; its sort is unchecked against measurements", "r²SCAN": 0.12, "RPBE": 0.09, "PBEsol": 0.11}, {"member": "bare NiSi(010), in the setting Pnma, whose b is the shortest axis", "note": "2p3/2 of surface Ni bonded to 4 Si, and to Cl of the species; its sort is unchecked against measurements", "r²SCAN": -0.81, "RPBE": -0.79, "PBEsol": -0.78}], "agreement": {"margin": 0.1, "all methods": {"on_each_member's_sign": {"agree": 1, "disagree": 0, "too_close_to_tell": 1}, "on_each_pair's_order": {"agree": 1, "disagree": 0}}, "RPBE against r²SCAN": {"on_each_member's_sign": {"agree": 1, "disagree": 0, "too_close_to_tell": 1}, "on_each_pair's_order": {"agree": 1, "disagree": 0}, "mean_difference": -0.005, "mean_absolute_difference_as_percent_of_the_mean_size": 5.4, "mean_absolute_difference_in_changes_between_members_as_percent_of_their_mean_size": 5.4}, "PBEsol against r²SCAN": {"on_each_member's_sign": {"agree": 2, "disagree": 0}, "on_each_pair's_order": {"agree": 1, "disagree": 0}, "mean_difference": 0.01, "mean_absolute_difference_as_percent_of_the_mean_size": 4.3, "mean_absolute_difference_in_changes_between_members_as_percent_of_their_mean_size": 4.3}}}]}